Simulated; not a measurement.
{"material": "RhSn₂ on Si(110)", "family": "metallic compounds on silicon and germanium", "design": {"semiconductor": "Si", "face": "(110)", "contact": "RhSn2"}, "name": "RhSn₂ on Si(110)", "semiconductor": "Si", "semiconductor_face": "(110)", "contact": "RhSn2", "contact_structure": "relaxed from COD 1523795", "contact_space_group": "I4/mcm", "spin": "none, so any magnetic order is left out", "terminating_element": null, "segregated_element": null, "method": "Periodic cells of alternating semiconductor and contact, each with two interfaces and its own orientation of the contact, which takes the strain. The learned potential PET-MAD chose each cell's endings and arrangement. Our DFT code then relaxed all but the semiconductor's middle in r²SCAN (PAW, 480 eV). A barrier joins r²SCAN's Fermi level to the bulk's HSE06 band edges through the electrostatic potential in that middle, with spin–orbit coupling in the valence edge. It and the interface energy are means of the cell's two interfaces. The interface energy is against the bulk semiconductor and the strained contact, whose strain energy is the learned potential's, at the chemical potentials given, which are in the middle of any range that is left free, and against the pure element for any added atoms. That with no reservoir has each cell at the potentials that favour it least, of those that the two crystals allow. A relaxation has settled once its forces are under 0.12 eV/Å and the next step promises under 0.03 eV, or once they are under 0.35 eV/Å and two steps have gained under 0.03 eV.", "check_against_measurements": {"summary": "This method failed its comparison with measurements on such contacts. Against published barriers of 12 compound contacts on Si and Ge, half of them sputtered nitrides and most with one reading, it was 0.30 eV off (root mean square). The difference between two contacts was 0.36 eV off, which is worse than the 0.26 eV of predicting none, and had the right sign in only 7 of 18 pairs that differ by 0.2 eV or more. Three of the nitrides, including the worst miss, had an amorphous layer at the interface, which the calculation lacks, but it fails without them too. SiGe and interface energies are unchecked. So these values are this method's, and aren't known to be a real contact's.", "properties": {}}, "notes": ["every interface is clean and at 0 K; the search lets the outer 3 to 4 Å of each crystal mix, which for a reactive metal can take up most or all of the contact, as that may be only 11 Å thick", "the search is short and can miss the lowest arrangement, and the barriers have no image lowering or band bending", "the k-mesh is shifted to leave out the zone's centre, so states at a band's very edge aren't sampled; a negative barrier means that the Fermi level lies in the band, and its size is rough", "VASP supplied the band edges' small steps from the k-mesh to the true extrema, and the spin–orbit shift"], "caution": "Some of these results are doubtful; see the notes after them.", "electron_barrier_eV": 0.66, "hole_barrier_eV": 0.46, "hse06_band_gap_eV": 1.12, "interface_energy_J_per_m2": 0.59, "interface_energy_with_no_reservoir_J_per_m2": 1.05, "values_are": "means over the cells", "cells_without_a_result": 0, "barrier_standard_error_eV": 0.08, "barrier_standard_error_is": "from the 0.14 eV by which such a contact's cells usually scatter", "chemical_potentials_against_the_elements_eV": {"Si": 0.0, "Rh": -0.66, "Sn": -0.33}, "cells": [{"contact_face": "(110)", "contact_strains_percent": [4.2, -3.5], "area_angstrom2": 104.6, "formula": "Rh36Si139Sn48", "electron_barrier_eV": 0.76, "hole_barrier_eV": 0.36, "interface_energy_J_per_m2": 0.36, "rough_electron_barriers_at_the_semiconductors_upper_and_lower_faces_from_the_field_in_its_middle_eV": [0.67, 0.85], "k_mesh": [6, 2, 1], "largest_force_eV_per_angstrom": 0.118, "relaxation_settled": true, "thickest_mixed_layer_angstrom": 2.1, "contact_atoms": 84, "contact_atoms_over_3.6_angstrom_from_the_semiconductors": 50, "structure_from_the_learned_potential": {"lattice_angstrom": [[0.0, 5.44, 0.0], [-19.232, 0.0, 0.0], [0.056, -2.455, 41.96]], "species": ["Sn", "Sn", "Sn", "Sn", "Sn", "Sn", "Sn", "Sn", "Sn", "Rh", "Sn", "Rh", "Rh", "Sn", "Si", "Rh", "Rh", "Rh", "Si", "Sn", "Si", "Si", "Si", "Si", "Si", "Si", "Si", "Rh", "Rh", "Rh", "Rh", "Si", "Si", "Si", "Si", "Si", "Si", "Si", "Si", "Si", "Si", "Si", "Si", "Si", "Si", "Si", "Si", "Si", "Si", "Si", "Si", "Si", "Si", "Si", "Si", "Si", "Si", "Si", "Si", "Si", "Si", "Si", "Si", "Si", "Si", "Si", "Si", "Si", "Si", "Si", "Si", "Si", "Si", "Si", "Si", "Si", "Si", "Si", "Si", "Si", "Si", "Si", "Si", "Si", "Si", "Si", "Si", "Si", "Si", "Si", "Si", "Si", "Si", "Si", "Si", "Si", "Si", "Si", "Si", "Si", "Si", "Si", "Si", "Si", "Si", "Si", "Si", "Si", "Si", "Si", "Si", "Si", "Si", "Si", "Si", "Si", "Si", "Si", "Si", "Si", "Si", "Si", "Si", "Si", "Si", "Si", "Si", "Si", "Si", "Si", "Si", "Si", "Si", "Si", "Si", "Si", "Si", "Si", "Si", "Si", "Si", "Si", "Si", "Si", "Si", "Si", "Si", "Si", "Si", "Si", "Si", "Rh", "Rh", "Rh", "Si", "Si", "Si", "Si", "Si", "Si", "Si", "Si", "Si", "Si", "Rh", "Rh", "Rh", "Rh", "Rh", "Rh", "Rh", "Sn", "Sn", "Sn", "Sn", "Sn", "Sn", "Sn", "Sn", "Sn", "Sn", "Sn", "Sn", "Sn", "Sn", "Sn", "Sn", "Rh", "Rh", "Rh", "Rh", "Rh", "Rh", "Rh", "Rh", "Sn", "Sn", "Sn", "Sn", "Sn", "Sn", "Sn", "Sn", "Sn", "Sn", "Sn", "Sn", "Sn", "Sn", "Sn", "Sn", "Rh", "Rh", "Rh", "Rh", "Rh", "Rh", "Rh", "Rh", "Sn", "Sn", "Sn", "Sn"], "cartesian_positions_angstrom": [[-2.883, 2.067, -15.502], [-15.866, 1.667, -15.539], [-6.08, 1.609, -15.461], [-17.35, 4.49, -15.453], [-12.628, 1.99, -15.398], [-7.759, 4.499, -15.4], [-11.096, 4.532, -15.296], [-1.206, 4.613, -15.232], [-9.111, 1.516, -13.836], [-18.79, 2.892, -13.658], [-4.552, 4.457, -13.483], [-14.432, 1.923, -13.402], [-6.921, 2.996, -13.404], [-14.035, 4.716, -13.188], [-1.476, 1.26, -13.174], [-11.686, 0.781, -13.125], [-3.974, 1.669, -13.138], [-9.462, 4.276, -13.004], [-16.76, 2.034, -12.634], [-17.373, 4.751, -12.201], [-6.183, 1.209, -12.134], [-0.706, 3.497, -11.675], [-7.39, 4.617, -11.72], [-10.449, 2.409, -11.682], [-12.945, 2.422, -11.632], [-11.48, 4.529, -11.561], [-3.127, 2.992, -11.301], [-2.254, 5.319, -11.302], [-18.858, 1.355, -11.279], [-15.379, 3.391, -11.211], [-5.407, 3.166, -11.101], [-1.66, 1.734, -9.92], [-16.856, 1.786, -9.944], [-0.276, 5.043, -9.911], [-4.215, 4.942, -9.837], [-15.371, 5.318, -9.725], [-9.697, 1.429, -9.624], [-7.719, 0.108, -9.591], [-13.514, 1.383, -9.57], [-5.703, 1.372, -9.554], [-11.566, 5.476, -9.44], [-17.259, 2.762, -7.79], [-1.885, 2.677, -7.747], [-19.225, 4.082, -7.77], [-7.686, 4.091, -7.714], [-15.393, 4.171, -7.664], [-9.622, 2.757, -7.692], [-13.517, 2.748, -7.655], [-3.823, 4.029, -7.7], [-5.752, 2.704, -7.632], [-11.569, 4.058, -7.611], [-13.473, 1.371, -5.754], [-9.606, 1.365, -5.778], [-5.768, 1.331, -5.738], [-1.904, 1.344, -5.795], [-17.313, 1.402, -5.825], [-11.546, 0.02, -5.738], [-7.695, -0.012, -5.769], [-3.829, -0.017, -5.793], [0.022, -0.004, -5.811], [-15.4, 0.038, -5.736], [-11.539, 4.08, -3.846], [-7.693, 4.08, -3.846], [-3.846, 4.08, -3.846], [0.0, 4.08, -3.846], [-15.386, 4.08, -3.846], [-9.616, 2.72, -3.846], [-5.77, 2.72, -3.846], [-1.923, 2.72, -3.846], [-17.309, 2.72, -3.846], [-13.462, 2.72, -3.846], [-9.616, 1.36, -1.923], [-5.77, 1.36, -1.923], [-1.923, 1.36, -1.923], [-17.309, 1.36, -1.923], [-13.462, 1.36, -1.923], [-7.693, 0.0, -1.923], [-3.846, 0.0, -1.923], [-19.232, 0.0, -1.923], [-15.386, 0.0, -1.923], [-11.539, 0.0, -1.923], [-7.693, 4.08, 0.0], [-3.846, 4.08, 0.0], [0.0, 4.08, 0.0], [-15.386, 4.08, 0.0], [-11.539, 4.08, 0.0], [-5.77, 2.72, 0.0], [-1.923, 2.72, 0.0], [-17.309, 2.72, 0.0], [-13.462, 2.72, 0.0], [-9.616, 2.72, 0.0], [-5.77, 1.36, 1.923], [-1.923, 1.36, 1.923], [-17.309, 1.36, 1.923], [-13.462, 1.36, 1.923], [-9.616, 1.36, 1.923], [-3.846, 0.0, 1.923], [-19.232, 0.0, 1.923], [-15.386, 0.0, 1.923], [-11.539, 0.0, 1.923], [-7.693, 0.0, 1.923], [-3.846, 4.08, 3.846], [0.0, 4.08, 3.846], [-15.386, 4.08, 3.846], [-11.539, 4.08, 3.846], [-7.693, 4.08, 3.846], [-1.923, 2.72, 3.846], [-17.309, 2.72, 3.846], [-13.462, 2.72, 3.846], [-9.616, 2.72, 3.846], [-5.77, 2.72, 3.846], [-1.93, 1.365, 5.772], [-17.315, 1.357, 5.771], [-13.466, 1.352, 5.771], [-9.614, 1.353, 5.767], [-5.773, 1.364, 5.775], [-0.007, -0.002, 5.783], [-15.39, -0.007, 5.774], [-11.54, -0.006, 5.766], [-7.693, -0.004, 5.773], [-3.854, 0.002, 5.774], [-11.53, 4.048, 7.668], [-1.946, 2.742, 7.686], [-15.389, 4.058, 7.69], [-17.321, 2.713, 7.699], [-7.692, 4.078, 7.698], [-5.784, 2.721, 7.704], [-9.605, 2.699, 7.698], [-19.243, 4.086, 7.721], [-3.874, 4.103, 7.713], [-13.46, 2.697, 7.705], [-1.959, 1.378, 9.595], [-11.515, 5.389, 9.588], [-17.327, 1.332, 9.609], [-15.38, 5.42, 9.612], [-9.601, 1.311, 9.61], [-13.442, 1.289, 9.612], [-3.901, 0.059, 9.628], [-0.035, 0.029, 9.646], [-7.686, 5.406, 9.644], [-5.818, 1.419, 9.672], [-1.969, 2.797, 11.449], [-11.507, 3.956, 11.444], [-15.304, 3.985, 11.474], [-17.305, 2.76, 11.494], [-3.889, 4.182, 11.569], [-13.395, 2.578, 11.559], [-0.062, 4.164, 11.6], [-9.57, 2.564, 11.599], [-5.796, 2.734, 11.674], [-7.765, 4.161, 11.674], [-8.339, 0.498, 13.229], [-5.401, 1.022, 13.288], [-17.908, 4.287, 13.633], [-11.74, 4.874, 13.576], [-1.999, 1.924, 13.607], [-15.596, 4.811, 13.646], [-3.301, 5.169, 13.684], [-17.34, 2.032, 13.687], [-12.845, 1.543, 13.66], [-10.44, 1.636, 13.706], [-0.891, 5.241, 13.767], [-6.654, 4.634, 14.157], [-7.112, 2.282, 14.183], [-13.783, 5.113, 14.992], [-19.212, 1.73, 15.008], [-11.698, 3.187, 15.173], [-2.082, 3.628, 15.227], [-16.452, 0.742, 15.336], [-4.738, 4.866, 15.533], [-9.029, 2.008, 15.544], [-9.381, 4.709, 15.453], [-4.39, 2.164, 15.516], [-14.331, 2.369, 15.807], [-18.805, 4.662, 16.088], [-12.339, 4.805, 17.42], [-1.41, 2.078, 17.453], [-17.343, 2.155, 17.451], [-2.905, 4.952, 17.521], [-15.629, 4.772, 17.466], [-10.867, 1.931, 17.515], [-6.161, 4.742, 17.7], [-7.606, 2.162, 17.705], [-9.289, 4.779, 18.912], [-4.492, 2.121, 18.919], [-18.897, 4.82, 19.028], [-14.081, 2.109, 18.855], [-9.317, 2.055, 19.875], [-4.45, 4.834, 19.868], [-18.934, 2.068, 19.686], [-14.055, 4.85, 19.668], [-11.722, 3.385, 19.752], [-6.88, 0.728, 19.896], [-2.031, 3.532, 19.812], [-16.498, 0.742, 19.798], [-11.704, 0.694, 20.546], [-6.892, 3.447, 20.642], [-2.087, 0.797, 20.567], [-16.47, 3.447, 20.479], [-10.101, 3.48, 22.064], [-5.228, 0.802, 22.081], [-0.432, 3.552, 22.056], [-14.859, 0.77, 21.989], [-8.555, 0.653, 22.082], [-3.649, 3.411, 22.083], [-18.135, 0.725, 22.041], [-13.313, 3.379, 22.004], [-6.909, 3.403, 23.581], [-1.98, 0.79, 23.553], [-16.511, 3.446, 23.45], [-11.72, 0.739, 23.535], [-6.911, 0.685, 24.247], [-2.023, 3.511, 24.387], [-16.497, 0.697, 24.24], [-11.684, 3.48, 24.313], [-9.347, 2.013, 24.392], [-4.479, 4.809, 24.28], [-18.858, 2.185, 24.276], [-14.092, 4.785, 24.196], [-9.329, 4.757, 25.155], [-4.417, 2.1, 25.211], [-18.88, 4.862, 25.375], [-14.118, 2.073, 25.187]]}, "structure_relaxed_in_r2scan": {"lattice_angstrom": [[0.0, 5.44, 0.0], [-19.232, 0.0, 0.0], [0.071, -2.465, 41.958]], "species": ["Sn", "Sn", "Sn", "Sn", "Sn", "Sn", "Sn", "Sn", "Sn", "Rh", "Sn", "Rh", "Rh", "Sn", "Si", "Rh", "Rh", "Rh", "Si", "Sn", "Si", "Si", "Si", "Si", "Si", "Si", "Si", "Rh", "Rh", "Rh", "Rh", "Si", "Si", "Si", "Si", "Si", "Si", "Si", "Si", "Si", "Si", "Si", "Si", "Si", "Si", "Si", "Si", "Si", "Si", "Si", "Si", "Si", "Si", "Si", "Si", "Si", "Si", "Si", "Si", "Si", "Si", "Si", "Si", "Si", "Si", "Si", "Si", "Si", "Si", "Si", "Si", "Si", "Si", "Si", "Si", "Si", "Si", "Si", "Si", "Si", "Si", "Si", "Si", "Si", "Si", "Si", "Si", "Si", "Si", "Si", "Si", "Si", "Si", "Si", "Si", "Si", "Si", "Si", "Si", "Si", "Si", "Si", "Si", "Si", "Si", "Si", "Si", "Si", "Si", "Si", "Si", "Si", "Si", "Si", "Si", "Si", "Si", "Si", "Si", "Si", "Si", "Si", "Si", "Si", "Si", "Si", "Si", "Si", "Si", "Si", "Si", "Si", "Si", "Si", "Si", "Si", "Si", "Si", "Si", "Si", "Si", "Si", "Si", "Si", "Si", "Si", "Si", "Si", "Si", "Si", "Si", "Rh", "Rh", "Rh", "Si", "Si", "Si", "Si", "Si", "Si", "Si", "Si", "Si", "Si", "Rh", "Rh", "Rh", "Rh", "Rh", "Rh", "Rh", "Sn", "Sn", "Sn", "Sn", "Sn", "Sn", "Sn", "Sn", "Sn", "Sn", "Sn", "Sn", "Sn", "Sn", "Sn", "Sn", "Rh", "Rh", "Rh", "Rh", "Rh", "Rh", "Rh", "Rh", "Sn", "Sn", "Sn", "Sn", "Sn", "Sn", "Sn", "Sn", "Sn", "Sn", "Sn", "Sn", "Sn", "Sn", "Sn", "Sn", "Rh", "Rh", "Rh", "Rh", "Rh", "Rh", "Rh", "Rh", "Sn", "Sn", "Sn", "Sn"], "cartesian_positions_angstrom": [[-2.882, 2.11, -15.469], [-15.856, 1.671, -15.521], [-6.076, 1.611, -15.465], [-17.37, 4.497, -15.434], [-12.632, 1.963, -15.375], [-7.752, 4.501, -15.394], [-11.091, 4.53, -15.284], [-1.213, 4.645, -15.222], [-9.129, 1.544, -13.811], [-18.831, 2.858, -13.651], [-4.538, 4.453, -13.497], [-14.442, 1.898, -13.358], [-6.899, 3.001, -13.395], [-14.023, 4.69, -13.216], [-1.493, 1.211, -13.192], [-11.689, 0.758, -13.095], [-4.022, 1.652, -13.14], [-9.476, 4.272, -12.986], [-16.775, 2.062, -12.628], [-17.418, 4.748, -12.154], [-6.21, 1.183, -12.125], [-0.76, 3.467, -11.647], [-7.418, 4.62, -11.73], [-10.448, 2.381, -11.65], [-12.938, 2.404, -11.612], [-11.507, 4.484, -11.547], [-3.131, 2.943, -11.314], [-2.284, 5.316, -11.3], [-18.877, 1.344, -11.278], [-15.412, 3.413, -11.212], [-5.399, 3.172, -11.103], [-1.675, 1.694, -9.881], [-16.869, 1.818, -9.957], [-0.327, 5.054, -9.887], [-4.214, 4.931, -9.801], [-15.379, 5.355, -9.738], [-9.664, 1.396, -9.607], [-7.675, 0.095, -9.577], [-13.469, 1.332, -9.552], [-5.672, 1.385, -9.538], [-11.533, 5.443, -9.428], [-17.27, 2.748, -7.793], [-1.891, 2.678, -7.726], [-19.226, 4.083, -7.75], [-7.673, 4.082, -7.702], [-15.399, 4.161, -7.694], [-9.607, 2.742, -7.686], [-13.516, 2.738, -7.67], [-3.822, 4.041, -7.677], [-5.744, 2.705, -7.615], [-11.554, 4.035, -7.598], [-13.477, 1.37, -5.761], [-9.606, 1.357, -5.774], [-5.773, 1.329, -5.73], [-1.902, 1.342, -5.781], [-17.311, 1.4, -5.823], [-11.547, 0.018, -5.741], [-7.696, -0.015, -5.768], [-3.827, -0.008, -5.779], [0.022, 0.001, -5.802], [-15.398, 0.027, -5.752], [-11.539, 4.08, -3.846], [-7.693, 4.08, -3.846], [-3.846, 4.08, -3.846], [0.0, 4.08, -3.846], [-15.386, 4.08, -3.846], [-9.616, 2.72, -3.846], [-5.77, 2.72, -3.846], [-1.923, 2.72, -3.846], [-17.309, 2.72, -3.846], [-13.462, 2.72, -3.846], [-9.616, 1.36, -1.923], [-5.77, 1.36, -1.923], [-1.923, 1.36, -1.923], [-17.309, 1.36, -1.923], [-13.462, 1.36, -1.923], [-7.693, 0.0, -1.923], [-3.846, 0.0, -1.923], [-19.232, 0.0, -1.923], [-15.386, 0.0, -1.923], [-11.539, 0.0, -1.923], [-7.693, 4.08, 0.0], [-3.846, 4.08, 0.0], [0.0, 4.08, 0.0], [-15.386, 4.08, 0.0], [-11.539, 4.08, 0.0], [-5.77, 2.72, 0.0], [-1.923, 2.72, 0.0], [-17.309, 2.72, 0.0], [-13.462, 2.72, 0.0], [-9.616, 2.72, 0.0], [-5.77, 1.36, 1.923], [-1.923, 1.36, 1.923], [-17.309, 1.36, 1.923], [-13.462, 1.36, 1.923], [-9.616, 1.36, 1.923], [-3.846, 0.0, 1.923], [-19.232, 0.0, 1.923], [-15.386, 0.0, 1.923], [-11.539, 0.0, 1.923], [-7.693, 0.0, 1.923], [-3.846, 4.08, 3.846], [0.0, 4.08, 3.846], [-15.386, 4.08, 3.846], [-11.539, 4.08, 3.846], [-7.693, 4.08, 3.846], [-1.923, 2.72, 3.846], [-17.309, 2.72, 3.846], [-13.462, 2.72, 3.846], [-9.616, 2.72, 3.846], [-5.77, 2.72, 3.846], [-1.939, 1.367, 5.772], [-17.32, 1.354, 5.768], [-13.469, 1.357, 5.776], [-9.618, 1.356, 5.771], [-5.78, 1.364, 5.773], [-0.014, 0.001, 5.778], [-15.392, -0.002, 5.773], [-11.544, -0.005, 5.769], [-7.699, -0.002, 5.771], [-3.862, 0.003, 5.772], [-11.537, 4.055, 7.676], [-1.957, 2.744, 7.685], [-15.397, 4.068, 7.693], [-17.325, 2.721, 7.688], [-7.701, 4.084, 7.698], [-5.792, 2.721, 7.7], [-9.612, 2.704, 7.703], [-19.252, 4.083, 7.71], [-3.883, 4.104, 7.712], [-13.469, 2.708, 7.712], [-1.967, 1.379, 9.592], [-11.529, 5.409, 9.587], [-17.34, 1.341, 9.593], [-15.394, 5.431, 9.616], [-9.61, 1.327, 9.622], [-13.456, 1.302, 9.618], [-3.905, 0.05, 9.629], [-0.044, 0.038, 9.623], [-7.695, 5.413, 9.644], [-5.821, 1.413, 9.661], [-1.966, 2.786, 11.456], [-11.533, 3.993, 11.449], [-15.327, 3.987, 11.477], [-17.345, 2.76, 11.479], [-3.889, 4.156, 11.557], [-13.411, 2.588, 11.569], [-0.086, 4.183, 11.567], [-9.603, 2.618, 11.587], [-5.801, 2.713, 11.659], [-7.753, 4.167, 11.667], [-8.289, 0.488, 13.257], [-5.397, 0.991, 13.276], [-17.842, 4.262, 13.522], [-11.694, 4.897, 13.594], [-1.984, 1.917, 13.618], [-15.562, 4.843, 13.638], [-3.282, 5.195, 13.654], [-17.358, 1.958, 13.649], [-12.821, 1.568, 13.674], [-10.403, 1.623, 13.668], [-0.848, 5.248, 13.75], [-6.624, 4.602, 14.181], [-7.072, 2.282, 14.228], [-13.76, 5.12, 14.986], [-19.186, 1.756, 15.029], [-11.687, 3.187, 15.164], [-2.06, 3.644, 15.203], [-16.452, 0.726, 15.314], [-4.695, 4.85, 15.512], [-9.031, 2.018, 15.527], [-9.363, 4.718, 15.474], [-4.361, 2.143, 15.513], [-14.305, 2.34, 15.818], [-18.783, 4.639, 16.028], [-12.317, 4.782, 17.447], [-1.417, 2.09, 17.476], [-17.344, 2.138, 17.441], [-2.902, 4.954, 17.527], [-15.625, 4.759, 17.463], [-10.845, 1.919, 17.517], [-6.146, 4.745, 17.672], [-7.569, 2.155, 17.675], [-9.273, 4.775, 18.948], [-4.477, 2.115, 18.95], [-18.895, 4.832, 18.975], [-14.074, 2.08, 18.847], [-9.271, 2.099, 19.865], [-4.481, 4.787, 19.884], [-18.933, 2.075, 19.702], [-14.026, 4.846, 19.671], [-11.733, 3.314, 19.782], [-6.885, 0.713, 19.893], [-2.006, 3.594, 19.8], [-16.501, 0.71, 19.773], [-11.681, 0.664, 20.554], [-6.874, 3.434, 20.641], [-2.085, 0.816, 20.569], [-16.466, 3.432, 20.459], [-10.086, 3.474, 22.089], [-5.23, 0.808, 22.086], [-0.416, 3.565, 22.05], [-14.865, 0.747, 21.99], [-8.561, 0.639, 22.08], [-3.643, 3.424, 22.106], [-18.123, 0.704, 22.038], [-13.324, 3.351, 22.006], [-6.916, 3.37, 23.576], [-1.95, 0.801, 23.57], [-16.513, 3.428, 23.46], [-11.718, 0.727, 23.552], [-6.947, 0.604, 24.267], [-2.0, 3.526, 24.429], [-16.49, 0.697, 24.26], [-11.674, 3.5, 24.356], [-9.342, 2.012, 24.39], [-4.422, 4.894, 24.283], [-18.848, 2.175, 24.25], [-14.122, 4.733, 24.194], [-9.321, 4.751, 25.201], [-4.386, 2.139, 25.201], [-18.848, 4.877, 25.4], [-14.088, 2.048, 25.191]]}}, {"contact_face": "(101)", "contact_strains_percent": [3.2, -2.3], "area_angstrom2": 83.7, "formula": "Rh27Si99Sn44", "electron_barrier_eV": 0.66, "hole_barrier_eV": 0.46, "interface_energy_J_per_m2": 0.8, "k_mesh": [6, 2, 1], "largest_force_eV_per_angstrom": 0.086, "relaxation_settled": true, "thickest_mixed_layer_angstrom": 0.7, "contact_atoms": 71, "contact_atoms_over_3.6_angstrom_from_the_semiconductors": 45, "structure_from_the_learned_potential": {"lattice_angstrom": [[0.0, 5.44, 0.0], [-15.386, 0.0, 0.0], [6.898, 1.374, 40.234]], "species": ["Sn", "Sn", "Sn", "Rh", "Rh", "Rh", "Sn", "Sn", "Sn", "Sn", "Sn", "Sn", "Rh", "Rh", "Rh", "Sn", "Sn", "Rh", "Si", "Rh", "Si", "Si", "Si", "Si", "Si", "Si", "Si", "Si", "Si", "Si", "Si", "Si", "Si", "Si", "Si", "Si", "Si", "Si", "Si", "Si", "Si", "Si", "Si", "Si", "Si", "Si", "Si", "Si", "Si", "Si", "Si", "Si", "Si", "Si", "Si", "Si", "Si", "Si", "Si", "Si", "Si", "Si", "Si", "Si", "Si", "Si", "Si", "Si", "Si", "Si", "Si", "Si", "Si", "Si", "Si", "Si", "Si", "Si", "Si", "Si", "Si", "Si", "Si", "Si", "Si", "Si", "Si", "Si", "Si", "Si", "Si", "Si", "Si", "Si", "Si", "Si", "Si", "Si", "Si", "Si", "Si", "Si", "Si", "Si", "Si", "Si", "Si", "Si", "Si", "Si", "Si", "Si", "Si", "Si", "Si", "Rh", "Si", "Si", "Rh", "Si", "Rh", "Sn", "Rh", "Sn", "Sn", "Sn", "Sn", "Sn", "Rh", "Rh", "Rh", "Sn", "Sn", "Sn", "Sn", "Sn", "Sn", "Rh", "Rh", "Rh", "Sn", "Sn", "Sn", "Sn", "Sn", "Sn", "Rh", "Rh", "Rh", "Sn", "Sn", "Sn", "Sn", "Sn", "Sn", "Rh", "Rh", "Rh", "Sn", "Sn", "Sn", "Sn", "Sn", "Sn", "Rh", "Rh", "Rh", "Sn", "Sn", "Sn"], "cartesian_positions_angstrom": [[-11.75, 1.709, -16.206], [-6.472, 3.448, -16.214], [-1.425, 5.18, -16.063], [-0.729, 2.519, -15.949], [-11.079, 4.402, -15.822], [-5.724, 0.794, -15.823], [-8.617, 0.51, -15.573], [-13.883, 4.278, -15.367], [-3.404, 2.421, -15.283], [-9.414, 3.186, -14.131], [-4.168, 4.936, -13.911], [-14.638, 1.49, -13.915], [-7.089, 4.528, -13.888], [-1.836, 0.897, -13.666], [-12.37, 2.948, -13.604], [-6.501, 1.76, -13.453], [-11.534, 0.341, -13.38], [-8.968, 0.873, -12.902], [-1.183, 4.494, -12.429], [-14.45, 4.868, -11.984], [-2.214, 2.437, -11.888], [-7.858, 4.349, -11.555], [-13.51, 2.833, -11.504], [-3.996, 3.953, -11.488], [-11.4, 3.917, -11.444], [-9.441, 2.603, -11.346], [-5.998, 2.891, -11.248], [-15.335, 5.411, -9.863], [-1.869, 1.394, -9.767], [-3.809, 0.022, -9.68], [-13.459, 1.364, -9.669], [-11.531, -0.009, -9.616], [-5.786, 1.332, -9.524], [-7.706, 0.012, -9.496], [-9.614, 1.334, -9.43], [0.01, 4.107, -7.838], [-1.896, 2.716, -7.784], [-3.814, 4.095, -7.731], [-13.471, 2.725, -7.724], [-11.564, 4.096, -7.674], [-5.733, 2.721, -7.64], [-7.678, 4.042, -7.635], [-9.641, 2.75, -7.59], [-13.486, 1.372, -5.788], [-9.623, 1.343, -5.73], [-5.741, 1.347, -5.744], [-1.904, 1.382, -5.813], [-11.565, 0.014, -5.756], [-7.68, 0.006, -5.753], [-3.814, -0.004, -5.782], [-0.005, -0.021, -5.831], [-11.539, 4.08, -3.846], [-7.693, 4.08, -3.846], [-3.846, 4.08, -3.846], [0.0, 4.08, -3.846], [-9.616, 2.72, -3.846], [-5.77, 2.72, -3.846], [-1.923, 2.72, -3.846], [-13.462, 2.72, -3.846], [-9.616, 1.36, -1.923], [-5.77, 1.36, -1.923], [-1.923, 1.36, -1.923], [-13.462, 1.36, -1.923], [-7.693, 0.0, -1.923], [-3.846, 0.0, -1.923], [0.0, 0.0, -1.923], [-11.539, 0.0, -1.923], [-7.693, 4.08, 0.0], [-3.846, 4.08, 0.0], [0.0, 4.08, 0.0], [-11.539, 4.08, 0.0], [-5.77, 2.72, 0.0], [-1.923, 2.72, 0.0], [-13.462, 2.72, 0.0], [-9.616, 2.72, 0.0], [-5.77, 1.36, 1.923], [-1.923, 1.36, 1.923], [-13.462, 1.36, 1.923], [-9.616, 1.36, 1.923], [-3.846, 0.0, 1.923], [0.0, 0.0, 1.923], [-11.539, 0.0, 1.923], [-7.693, 0.0, 1.923], [-3.846, 4.08, 3.846], [0.0, 4.08, 3.846], [-11.539, 4.08, 3.846], [-7.693, 4.08, 3.846], [-1.923, 2.72, 3.846], [-13.462, 2.72, 3.846], [-9.616, 2.72, 3.846], [-5.77, 2.72, 3.846], [-1.925, 1.375, 5.808], [-13.481, 1.359, 5.782], [-9.617, 1.32, 5.719], [-5.76, 1.381, 5.787], [-0.006, -0.013, 5.788], [-11.56, -0.008, 5.764], [-7.68, 0.011, 5.75], [-3.848, 0.0, 5.796], [-11.536, 3.991, 7.624], [-9.608, 2.683, 7.604], [-7.721, 4.077, 7.646], [-5.789, 2.763, 7.716], [-15.382, 4.083, 7.742], [-1.93, 2.749, 7.749], [-13.458, 2.665, 7.75], [-3.848, 4.118, 7.762], [-9.65, 1.352, 9.523], [-0.076, 0.112, 9.588], [-3.868, 0.189, 9.592], [-11.407, 5.133, 9.645], [-5.906, 1.39, 9.619], [-13.372, 1.166, 9.644], [-7.755, 5.346, 9.626], [-1.959, 1.609, 9.818], [-10.397, 3.064, 11.016], [-8.243, 3.928, 11.464], [-12.896, 2.443, 11.529], [-7.671, 1.669, 11.472], [-3.404, 4.9, 11.765], [-12.479, 4.762, 11.78], [-0.061, 4.222, 11.829], [-2.355, 2.811, 11.882], [-5.078, 2.488, 11.945], [-10.297, 0.735, 12.252], [-5.846, 5.016, 13.357], [-0.723, 1.267, 13.291], [-11.047, 3.353, 13.63], [-3.597, 0.951, 13.649], [-8.451, 4.95, 13.658], [-13.811, 2.995, 13.672], [-13.088, 0.421, 14.11], [-7.877, 2.224, 14.142], [-2.777, 3.784, 14.335], [-0.161, 4.065, 15.55], [-10.411, 0.52, 15.546], [-5.305, 2.239, 15.532], [-14.896, 1.359, 15.882], [-9.695, 3.279, 15.925], [-4.613, 4.982, 15.942], [-12.576, 2.94, 16.336], [-7.372, 4.79, 16.286], [-2.264, 1.084, 16.229], [-13.276, 0.02, 17.675], [-8.132, 1.842, 17.684], [-3.006, 3.602, 17.693], [-10.906, 1.597, 18.034], [-5.776, 3.382, 18.047], [-0.645, 5.191, 18.047], [-10.211, 4.338, 18.413], [-5.079, 0.692, 18.411], [-15.357, 2.495, 18.395], [-12.737, 2.64, 19.81], [-7.605, 4.464, 19.806], [-2.475, 0.816, 19.806], [-12.032, -0.044, 20.162], [-6.908, 1.767, 20.163], [-1.773, 3.566, 20.175], [-9.69, 1.518, 20.526], [-4.558, 3.336, 20.532], [-14.798, 5.141, 20.528], [-10.45, 4.007, 21.916], [-5.319, 0.397, 21.932], [-0.123, 2.21, 21.904], [-8.073, 0.173, 22.277], [-2.946, 1.953, 22.272], [-13.179, 3.786, 22.285], [-7.406, 2.888, 22.637], [-2.258, 4.696, 22.671], [-12.446, 1.079, 22.666]]}, "structure_relaxed_in_r2scan": {"lattice_angstrom": [[0.0, 5.44, 0.0], [-15.386, 0.0, 0.0], [6.92, 1.462, 40.244]], "species": ["Sn", "Sn", "Sn", "Rh", "Rh", "Rh", "Sn", "Sn", "Sn", "Sn", "Sn", "Sn", "Rh", "Rh", "Rh", "Sn", "Sn", "Rh", "Si", "Rh", "Si", "Si", "Si", "Si", "Si", "Si", "Si", "Si", "Si", "Si", "Si", "Si", "Si", "Si", "Si", "Si", "Si", "Si", "Si", "Si", "Si", "Si", "Si", "Si", "Si", "Si", "Si", "Si", "Si", "Si", "Si", "Si", "Si", "Si", "Si", "Si", "Si", "Si", "Si", "Si", "Si", "Si", "Si", "Si", "Si", "Si", "Si", "Si", "Si", "Si", "Si", "Si", "Si", "Si", "Si", "Si", "Si", "Si", "Si", "Si", "Si", "Si", "Si", "Si", "Si", "Si", "Si", "Si", "Si", "Si", "Si", "Si", "Si", "Si", "Si", "Si", "Si", "Si", "Si", "Si", "Si", "Si", "Si", "Si", "Si", "Si", "Si", "Si", "Si", "Si", "Si", "Si", "Si", "Si", "Si", "Rh", "Si", "Si", "Rh", "Si", "Rh", "Sn", "Rh", "Sn", "Sn", "Sn", "Sn", "Sn", "Rh", "Rh", "Rh", "Sn", "Sn", "Sn", "Sn", "Sn", "Sn", "Rh", "Rh", "Rh", "Sn", "Sn", "Sn", "Sn", "Sn", "Sn", "Rh", "Rh", "Rh", "Sn", "Sn", "Sn", "Sn", "Sn", "Sn", "Rh", "Rh", "Rh", "Sn", "Sn", "Sn", "Sn", "Sn", "Sn", "Rh", "Rh", "Rh", "Sn", "Sn", "Sn"], "cartesian_positions_angstrom": [[-11.734, 1.693, -16.214], [-6.455, 3.424, -16.218], [-1.404, 5.186, -16.087], [-0.742, 2.503, -15.964], [-11.064, 4.391, -15.83], [-5.714, 0.77, -15.811], [-8.62, 0.498, -15.59], [-13.882, 4.286, -15.356], [-3.418, 2.41, -15.29], [-9.433, 3.181, -14.117], [-4.166, 4.936, -13.922], [-14.655, 1.523, -13.901], [-7.1, 4.525, -13.898], [-1.82, 0.884, -13.669], [-12.419, 3.004, -13.526], [-6.492, 1.739, -13.455], [-11.557, 0.349, -13.383], [-8.976, 0.844, -12.913], [-1.169, 4.481, -12.447], [-14.44, 4.888, -12.006], [-2.216, 2.426, -11.887], [-7.861, 4.337, -11.558], [-13.521, 2.874, -11.435], [-4.003, 3.948, -11.504], [-11.385, 3.903, -11.382], [-9.424, 2.594, -11.349], [-6.006, 2.882, -11.241], [-15.326, 5.405, -9.848], [-1.869, 1.387, -9.766], [-3.812, 0.022, -9.689], [-13.477, 1.37, -9.638], [-11.535, 0.013, -9.606], [-5.795, 1.32, -9.519], [-7.709, -0.008, -9.494], [-9.609, 1.329, -9.422], [-0.002, 4.105, -7.83], [-1.899, 2.704, -7.78], [-3.814, 4.091, -7.741], [-13.47, 2.736, -7.704], [-11.567, 4.105, -7.667], [-5.732, 2.715, -7.642], [-7.677, 4.033, -7.632], [-9.645, 2.756, -7.592], [-13.489, 1.369, -5.779], [-9.625, 1.345, -5.731], [-5.739, 1.344, -5.746], [-1.906, 1.377, -5.808], [-11.563, 0.02, -5.753], [-7.681, 0.009, -5.756], [-3.813, -0.008, -5.787], [-0.007, -0.021, -5.827], [-11.539, 4.08, -3.846], [-7.693, 4.08, -3.846], [-3.846, 4.08, -3.846], [0.0, 4.08, -3.846], [-9.616, 2.72, -3.846], [-5.77, 2.72, -3.846], [-1.923, 2.72, -3.846], [-13.462, 2.72, -3.846], [-9.616, 1.36, -1.923], [-5.77, 1.36, -1.923], [-1.923, 1.36, -1.923], [-13.462, 1.36, -1.923], [-7.693, 0.0, -1.923], [-3.846, 0.0, -1.923], [0.0, 0.0, -1.923], [-11.539, 0.0, -1.923], [-7.693, 4.08, 0.0], [-3.846, 4.08, 0.0], [0.0, 4.08, 0.0], [-11.539, 4.08, 0.0], [-5.77, 2.72, 0.0], [-1.923, 2.72, 0.0], [-13.462, 2.72, 0.0], [-9.616, 2.72, 0.0], [-5.77, 1.36, 1.923], [-1.923, 1.36, 1.923], [-13.462, 1.36, 1.923], [-9.616, 1.36, 1.923], [-3.846, 0.0, 1.923], [0.0, 0.0, 1.923], [-11.539, 0.0, 1.923], [-7.693, 0.0, 1.923], [-3.846, 4.08, 3.846], [0.0, 4.08, 3.846], [-11.539, 4.08, 3.846], [-7.693, 4.08, 3.846], [-1.923, 2.72, 3.846], [-13.462, 2.72, 3.846], [-9.616, 2.72, 3.846], [-5.77, 2.72, 3.846], [-1.92, 1.372, 5.807], [-13.474, 1.362, 5.777], [-9.61, 1.324, 5.722], [-5.753, 1.375, 5.79], [0.001, -0.01, 5.786], [-11.553, -0.003, 5.766], [-7.673, 0.015, 5.746], [-3.841, -0.003, 5.795], [-11.524, 4.002, 7.63], [-9.597, 2.691, 7.609], [-7.704, 4.075, 7.634], [-5.778, 2.749, 7.726], [-15.372, 4.093, 7.74], [-1.913, 2.745, 7.744], [-13.451, 2.677, 7.735], [-3.84, 4.104, 7.752], [-9.643, 1.353, 9.519], [-0.056, 0.12, 9.594], [-3.841, 0.174, 9.576], [-11.404, 5.154, 9.65], [-5.882, 1.369, 9.626], [-13.352, 1.187, 9.614], [-7.732, 5.326, 9.612], [-1.94, 1.606, 9.81], [-10.397, 3.089, 11.014], [-8.226, 3.894, 11.455], [-12.887, 2.44, 11.528], [-7.799, 1.603, 11.42], [-3.358, 4.894, 11.745], [-12.497, 4.738, 11.77], [-0.049, 4.186, 11.822], [-2.332, 2.805, 11.86], [-5.07, 2.487, 11.904], [-10.314, 0.708, 12.213], [-5.876, 4.964, 13.374], [-0.736, 1.242, 13.287], [-11.044, 3.347, 13.623], [-3.638, 0.942, 13.598], [-8.512, 4.871, 13.657], [-13.78, 3.001, 13.682], [-13.138, 0.403, 14.109], [-7.905, 2.165, 14.132], [-2.796, 3.779, 14.316], [-0.191, 4.074, 15.534], [-10.464, 0.513, 15.548], [-5.338, 2.241, 15.502], [-14.947, 1.381, 15.856], [-9.723, 3.288, 15.93], [-4.642, 4.985, 15.927], [-12.597, 2.948, 16.325], [-7.402, 4.788, 16.296], [-2.292, 1.08, 16.216], [-13.27, 0.032, 17.653], [-8.135, 1.84, 17.675], [-3.023, 3.596, 17.695], [-10.916, 1.601, 18.017], [-5.796, 3.376, 18.037], [-0.633, 5.194, 18.058], [-10.211, 4.343, 18.427], [-5.077, 0.694, 18.416], [-15.356, 2.499, 18.399], [-12.749, 2.657, 19.788], [-7.62, 4.481, 19.81], [-2.485, 0.829, 19.78], [-12.042, -0.03, 20.167], [-6.908, 1.791, 20.18], [-1.798, 3.593, 20.18], [-9.688, 1.542, 20.54], [-4.57, 3.356, 20.554], [-14.803, 5.174, 20.533], [-10.439, 4.022, 21.922], [-5.292, 0.421, 21.935], [-0.1, 2.232, 21.893], [-8.032, 0.201, 22.298], [-2.9, 1.959, 22.251], [-13.179, 3.807, 22.275], [-7.375, 2.924, 22.665], [-2.207, 4.732, 22.68], [-12.407, 1.124, 22.682]]}}, {"contact_face": "(100)", "contact_strains_percent": [-0.3, -4.9], "area_angstrom2": 104.6, "formula": "Rh33Si140Sn48", "electron_barrier_eV": 0.56, "hole_barrier_eV": 0.56, "interface_energy_J_per_m2": 0.62, "k_mesh": [6, 2, 1], "largest_force_eV_per_angstrom": 0.088, "relaxation_settled": true, "thickest_mixed_layer_angstrom": 0.8, "contact_atoms": 81, "contact_atoms_over_3.6_angstrom_from_the_semiconductors": 47, "structure_from_the_learned_potential": {"lattice_angstrom": [[0.0, 5.44, 0.0], [-19.232, 0.0, 0.0], [5.886, 0.106, 41.364]], "species": ["Rh", "Rh", "Rh", "Rh", "Rh", "Rh", "Sn", "Sn", "Sn", "Sn", "Sn", "Sn", "Sn", "Sn", "Sn", "Sn", "Sn", "Sn", "Rh", "Rh", "Rh", "Rh", "Rh", "Rh", "Si", "Si", "Si", "Si", "Rh", "Rh", "Si", "Si", "Si", "Si", "Si", "Si", "Si", "Si", "Si", "Si", "Si", "Si", "Si", "Si", "Si", "Si", "Si", "Si", "Si", "Si", "Si", "Si", "Si", "Si", "Si", "Si", "Si", "Si", "Si", "Si", "Si", "Si", "Si", "Si", "Si", "Si", "Si", "Si", "Si", "Si", "Si", "Si", "Si", "Si", "Si", "Si", "Si", "Si", "Si", "Si", "Si", "Si", "Si", "Si", "Si", "Si", "Si", "Si", "Si", "Si", "Si", "Si", "Si", "Si", "Si", "Si", "Si", "Si", "Si", "Si", "Si", "Si", "Si", "Si", "Si", "Si", "Si", "Si", "Si", "Si", "Si", "Si", "Si", "Si", "Si", "Si", "Si", "Si", "Si", "Si", "Si", "Si", "Si", "Si", "Si", "Si", "Si", "Si", "Si", "Si", "Si", "Si", "Si", "Si", "Si", "Si", "Si", "Si", "Si", "Si", "Si", "Si", "Si", "Si", "Si", "Si", "Si", "Si", "Si", "Si", "Si", "Si", "Si", "Si", "Si", "Si", "Rh", "Si", "Si", "Si", "Si", "Si", "Rh", "Si", "Si", "Si", "Si", "Si", "Rh", "Rh", "Rh", "Rh", "Rh", "Sn", "Sn", "Sn", "Sn", "Sn", "Sn", "Sn", "Sn", "Sn", "Sn", "Sn", "Sn", "Rh", "Rh", "Rh", "Rh", "Rh", "Rh", "Sn", "Sn", "Sn", "Sn", "Sn", "Sn", "Sn", "Sn", "Sn", "Sn", "Sn", "Sn", "Rh", "Rh", "Rh", "Rh", "Rh", "Rh", "Sn", "Sn", "Sn", "Sn", "Sn", "Sn", "Sn", "Sn", "Sn", "Sn", "Sn", "Sn"], "cartesian_positions_angstrom": [[-13.15, 0.551, -16.621], [-0.351, 0.547, -16.684], [-6.738, 3.242, -16.075], [-6.748, 0.535, -16.639], [-0.309, 3.274, -16.378], [-13.162, 3.254, -16.024], [-8.854, 4.73, -15.471], [-4.607, 1.78, -15.48], [-2.536, 4.545, -15.48], [-15.301, 4.818, -15.428], [-10.934, 1.955, -15.384], [-17.386, 2.016, -15.389], [-1.428, 1.869, -14.412], [-18.598, 4.755, -14.333], [-12.07, 4.778, -14.218], [-5.837, 4.483, -13.82], [-7.532, 1.823, -13.796], [-14.035, 2.058, -13.7], [-3.587, 0.391, -13.388], [-9.651, 3.322, -13.314], [-9.89, 0.577, -13.234], [-16.189, 3.471, -13.212], [-3.6, 3.054, -13.22], [-16.574, 0.737, -13.155], [-14.592, 5.019, -12.348], [-5.245, 1.749, -12.214], [-8.079, 4.733, -12.17], [-1.37, 0.474, -12.176], [-12.571, 0.606, -11.862], [-18.869, 4.325, -11.747], [-10.804, 4.453, -11.591], [-17.462, 2.311, -11.566], [-10.637, 2.054, -11.531], [-1.478, 2.814, -11.497], [-3.301, 4.492, -11.481], [-16.659, 4.743, -11.211], [-5.732, 1.324, -9.866], [-7.719, 5.453, -9.858], [-13.49, 1.227, -9.742], [-19.181, 5.432, -9.622], [-1.832, 1.457, -9.538], [-9.612, 1.396, -9.532], [-11.469, 5.401, -9.54], [-3.772, 0.083, -9.48], [-17.332, 1.453, -9.393], [-15.47, 5.473, -9.373], [-13.46, 2.649, -7.815], [-5.771, 2.712, -7.867], [-7.663, 4.123, -7.84], [-0.016, 4.147, -7.646], [-9.567, 2.75, -7.659], [-3.843, 4.068, -7.66], [-1.896, 2.768, -7.608], [-11.548, 3.993, -7.686], [-17.35, 2.806, -7.544], [-15.371, 4.021, -7.587], [-13.441, 1.365, -5.803], [-9.589, 1.346, -5.772], [-5.78, 1.398, -5.84], [-1.943, 1.356, -5.742], [-17.305, 1.345, -5.727], [-11.535, -0.015, -5.793], [-7.664, -0.016, -5.826], [-3.878, 0.008, -5.759], [-0.014, 0.032, -5.732], [-15.356, 0.008, -5.734], [-11.539, 4.08, -3.846], [-7.693, 4.08, -3.846], [-3.846, 4.08, -3.846], [0.0, 4.08, -3.846], [-15.386, 4.08, -3.846], [-9.616, 2.72, -3.846], [-5.77, 2.72, -3.846], [-1.923, 2.72, -3.846], [-17.309, 2.72, -3.846], [-13.462, 2.72, -3.846], [-9.616, 1.36, -1.923], [-5.77, 1.36, -1.923], [-1.923, 1.36, -1.923], [-17.309, 1.36, -1.923], [-13.462, 1.36, -1.923], [-7.693, 0.0, -1.923], [-3.846, 0.0, -1.923], [-19.232, 0.0, -1.923], [-15.386, 0.0, -1.923], [-11.539, 0.0, -1.923], [-7.693, 4.08, 0.0], [-3.846, 4.08, 0.0], [0.0, 4.08, 0.0], [-15.386, 4.08, 0.0], [-11.539, 4.08, 0.0], [-5.77, 2.72, 0.0], [-1.923, 2.72, 0.0], [-17.309, 2.72, 0.0], [-13.462, 2.72, 0.0], [-9.616, 2.72, 0.0], [-5.77, 1.36, 1.923], [-1.923, 1.36, 1.923], [-17.309, 1.36, 1.923], [-13.462, 1.36, 1.923], [-9.616, 1.36, 1.923], [-3.846, 0.0, 1.923], [-19.232, 0.0, 1.923], [-15.386, 0.0, 1.923], [-11.539, 0.0, 1.923], [-7.693, 0.0, 1.923], [-3.846, 4.08, 3.846], [0.0, 4.08, 3.846], [-15.386, 4.08, 3.846], [-11.539, 4.08, 3.846], [-7.693, 4.08, 3.846], [-1.923, 2.72, 3.846], [-17.309, 2.72, 3.846], [-13.462, 2.72, 3.846], [-9.616, 2.72, 3.846], [-5.77, 2.72, 3.846], [-1.93, 1.36, 5.789], [-17.325, 1.354, 5.76], [-13.462, 1.355, 5.752], [-9.608, 1.36, 5.768], [-5.771, 1.356, 5.779], [-0.016, -0.01, 5.788], [-15.396, 0.01, 5.752], [-11.533, 0.008, 5.76], [-7.691, -0.009, 5.784], [-3.849, -0.011, 5.776], [-13.459, 2.754, 7.638], [-15.396, 4.085, 7.66], [-17.326, 2.72, 7.672], [-3.853, 4.059, 7.697], [-11.529, 4.093, 7.678], [-0.017, 4.062, 7.724], [-9.618, 2.711, 7.697], [-7.7, 4.069, 7.717], [-5.784, 2.696, 7.724], [-1.928, 2.688, 7.749], [-15.384, 0.073, 9.526], [-13.456, 1.394, 9.532], [-17.338, 1.337, 9.569], [-3.858, 5.429, 9.609], [-11.553, 0.032, 9.589], [-9.625, 1.36, 9.628], [-5.816, 1.324, 9.659], [-19.226, 5.39, 9.676], [-1.904, 1.306, 9.693], [-7.733, 5.389, 9.678], [-3.771, 3.932, 11.407], [-15.396, 4.13, 11.385], [-17.284, 2.684, 11.466], [-13.478, 2.736, 11.465], [-11.594, 4.148, 11.522], [-5.803, 2.691, 11.595], [-9.738, 2.687, 11.578], [-1.806, 2.628, 11.657], [-7.793, 4.059, 11.658], [-19.173, 4.102, 11.708], [-13.466, 4.59, 13.245], [-13.93, 1.437, 13.353], [-4.264, 4.82, 13.426], [-5.795, 1.193, 13.422], [-16.256, 1.982, 13.457], [-7.884, 0.169, 13.48], [-0.122, 2.308, 13.555], [-15.869, 4.856, 13.561], [-9.866, 1.544, 13.639], [-11.174, 4.964, 13.777], [-2.37, 2.229, 14.056], [-19.008, 4.755, 14.028], [-17.308, 0.634, 15.015], [-3.97, 0.901, 15.104], [-17.004, 3.412, 15.154], [-10.466, 3.257, 15.228], [-3.893, 3.553, 15.295], [-12.718, 1.991, 15.706], [-1.768, 4.948, 15.855], [-8.194, 4.526, 15.855], [-14.555, 4.51, 15.889], [-6.255, 2.22, 15.94], [-19.177, 2.158, 16.172], [-15.874, 1.944, 17.131], [-5.087, 4.837, 17.26], [-11.515, 4.64, 17.214], [-9.402, 1.958, 17.22], [-17.947, 4.77, 17.344], [-3.017, 2.114, 17.394], [-13.666, 0.643, 17.824], [-7.284, 0.642, 17.93], [-0.89, 0.674, 18.194], [-0.841, 3.398, 18.48], [-13.701, 3.356, 18.426], [-7.264, 3.372, 18.514], [-9.427, 4.74, 19.296], [-3.039, 4.758, 19.376], [-15.805, 4.752, 19.303], [-11.56, 1.952, 19.233], [-5.152, 2.008, 19.382], [-17.892, 2.042, 19.361], [-12.617, 4.682, 20.501], [-6.23, 4.758, 20.554], [-19.054, 4.772, 20.567], [-14.714, 2.014, 20.504], [-8.335, 2.032, 20.556], [-1.907, 2.024, 20.573], [-10.51, 0.666, 21.372], [-4.083, 0.676, 21.48], [-16.827, 0.64, 21.419], [-10.433, 3.385, 21.807], [-4.053, 3.39, 21.784], [-16.95, 3.369, 21.742], [-6.227, 2.049, 22.684], [-19.055, 1.97, 22.644], [-12.62, 2.038, 22.618], [-8.324, 4.816, 22.634], [-1.914, 4.752, 22.657], [-14.724, 4.685, 22.607], [-9.383, 2.131, 23.954], [-2.994, 2.053, 23.905], [-15.876, 1.955, 23.764], [-11.486, 4.809, 23.815], [-5.118, 4.756, 23.86], [-17.993, 4.646, 23.888]]}, "structure_relaxed_in_r2scan": {"lattice_angstrom": [[0.0, 5.44, 0.0], [-19.232, 0.0, 0.0], [5.892, 0.11, 41.387]], "species": ["Rh", "Rh", "Rh", "Rh", "Rh", "Rh", "Sn", "Sn", "Sn", "Sn", "Sn", "Sn", "Sn", "Sn", "Sn", "Sn", "Sn", "Sn", "Rh", "Rh", "Rh", "Rh", "Rh", "Rh", "Si", "Si", "Si", "Si", "Rh", "Rh", "Si", "Si", "Si", "Si", "Si", "Si", "Si", "Si", "Si", "Si", "Si", "Si", "Si", "Si", "Si", "Si", "Si", "Si", "Si", "Si", "Si", "Si", "Si", "Si", "Si", "Si", "Si", "Si", "Si", "Si", "Si", "Si", "Si", "Si", "Si", "Si", "Si", "Si", "Si", "Si", "Si", "Si", "Si", "Si", "Si", "Si", "Si", "Si", "Si", "Si", "Si", "Si", "Si", "Si", "Si", "Si", "Si", "Si", "Si", "Si", "Si", "Si", "Si", "Si", "Si", "Si", "Si", "Si", "Si", "Si", "Si", "Si", "Si", "Si", "Si", "Si", "Si", "Si", "Si", "Si", "Si", "Si", "Si", "Si", "Si", "Si", "Si", "Si", "Si", "Si", "Si", "Si", "Si", "Si", "Si", "Si", "Si", "Si", "Si", "Si", "Si", "Si", "Si", "Si", "Si", "Si", "Si", "Si", "Si", "Si", "Si", "Si", "Si", "Si", "Si", "Si", "Si", "Si", "Si", "Si", "Si", "Si", "Si", "Si", "Si", "Si", "Rh", "Si", "Si", "Si", "Si", "Si", "Rh", "Si", "Si", "Si", "Si", "Si", "Rh", "Rh", "Rh", "Rh", "Rh", "Sn", "Sn", "Sn", "Sn", "Sn", "Sn", "Sn", "Sn", "Sn", "Sn", "Sn", "Sn", "Rh", "Rh", "Rh", "Rh", "Rh", "Rh", "Sn", "Sn", "Sn", "Sn", "Sn", "Sn", "Sn", "Sn", "Sn", "Sn", "Sn", "Sn", "Rh", "Rh", "Rh", "Rh", "Rh", "Rh", "Sn", "Sn", "Sn", "Sn", "Sn", "Sn", "Sn", "Sn", "Sn", "Sn", "Sn", "Sn"], "cartesian_positions_angstrom": [[-13.152, 0.553, -16.63], [-0.363, 0.548, -16.718], [-6.74, 3.25, -16.061], [-6.757, 0.542, -16.631], [-0.317, 3.28, -16.328], [-13.137, 3.257, -16.046], [-8.856, 4.732, -15.456], [-4.614, 1.799, -15.48], [-2.557, 4.538, -15.488], [-15.291, 4.802, -15.417], [-10.933, 1.934, -15.394], [-17.384, 2.028, -15.383], [-1.455, 1.834, -14.425], [-18.61, 4.774, -14.302], [-12.088, 4.772, -14.222], [-5.842, 4.501, -13.816], [-7.55, 1.832, -13.78], [-14.051, 2.021, -13.781], [-3.583, 0.415, -13.397], [-9.706, 3.326, -13.325], [-9.928, 0.579, -13.209], [-16.19, 3.448, -13.222], [-3.574, 3.074, -13.21], [-16.558, 0.701, -13.175], [-14.582, 5.022, -12.365], [-5.237, 1.787, -12.22], [-8.117, 4.717, -12.174], [-1.346, 0.411, -12.154], [-12.545, 0.612, -11.872], [-18.855, 4.272, -11.714], [-10.809, 4.455, -11.573], [-17.444, 2.253, -11.578], [-10.624, 2.082, -11.508], [-1.479, 2.79, -11.507], [-3.274, 4.515, -11.487], [-16.617, 4.677, -11.208], [-5.74, 1.337, -9.863], [-7.717, 5.445, -9.854], [-13.484, 1.244, -9.76], [-19.196, 5.426, -9.619], [-1.846, 1.454, -9.532], [-9.616, 1.376, -9.525], [-11.486, 5.4, -9.507], [-3.784, 0.08, -9.482], [-17.349, 1.433, -9.394], [-15.465, 5.48, -9.376], [-13.46, 2.635, -7.804], [-5.773, 2.714, -7.862], [-7.671, 4.122, -7.836], [-0.015, 4.15, -7.645], [-9.567, 2.738, -7.656], [-3.846, 4.068, -7.656], [-1.896, 2.77, -7.607], [-11.552, 3.975, -7.67], [-17.342, 2.807, -7.555], [-15.36, 4.023, -7.59], [-13.448, 1.357, -5.798], [-9.591, 1.34, -5.768], [-5.783, 1.399, -5.841], [-1.942, 1.356, -5.74], [-17.304, 1.349, -5.732], [-11.538, -0.017, -5.792], [-7.665, -0.016, -5.828], [-3.879, 0.011, -5.759], [-0.01, 0.035, -5.732], [-15.359, 0.006, -5.737], [-11.539, 4.08, -3.846], [-7.693, 4.08, -3.846], [-3.846, 4.08, -3.846], [0.0, 4.08, -3.846], [-15.386, 4.08, -3.846], [-9.616, 2.72, -3.846], [-5.77, 2.72, -3.846], [-1.923, 2.72, -3.846], [-17.309, 2.72, -3.846], [-13.462, 2.72, -3.846], [-9.616, 1.36, -1.923], [-5.77, 1.36, -1.923], [-1.923, 1.36, -1.923], [-17.309, 1.36, -1.923], [-13.462, 1.36, -1.923], [-7.693, 0.0, -1.923], [-3.846, 0.0, -1.923], [-19.232, 0.0, -1.923], [-15.386, 0.0, -1.923], [-11.539, 0.0, -1.923], [-7.693, 4.08, 0.0], [-3.846, 4.08, 0.0], [0.0, 4.08, 0.0], [-15.386, 4.08, 0.0], [-11.539, 4.08, 0.0], [-5.77, 2.72, 0.0], [-1.923, 2.72, 0.0], [-17.309, 2.72, 0.0], [-13.462, 2.72, 0.0], [-9.616, 2.72, 0.0], [-5.77, 1.36, 1.923], [-1.923, 1.36, 1.923], [-17.309, 1.36, 1.923], [-13.462, 1.36, 1.923], [-9.616, 1.36, 1.923], [-3.846, 0.0, 1.923], [-19.232, 0.0, 1.923], [-15.386, 0.0, 1.923], [-11.539, 0.0, 1.923], [-7.693, 0.0, 1.923], [-3.846, 4.08, 3.846], [0.0, 4.08, 3.846], [-15.386, 4.08, 3.846], [-11.539, 4.08, 3.846], [-7.693, 4.08, 3.846], [-1.923, 2.72, 3.846], [-17.309, 2.72, 3.846], [-13.462, 2.72, 3.846], [-9.616, 2.72, 3.846], [-5.77, 2.72, 3.846], [-1.93, 1.359, 5.788], [-17.322, 1.354, 5.76], [-13.462, 1.355, 5.757], [-9.609, 1.364, 5.771], [-5.772, 1.356, 5.782], [-0.014, -0.007, 5.788], [-15.394, 0.007, 5.757], [-11.531, 0.005, 5.764], [-7.691, -0.008, 5.788], [-3.85, -0.012, 5.774], [-13.457, 2.754, 7.646], [-15.395, 4.082, 7.668], [-17.323, 2.72, 7.673], [-3.854, 4.056, 7.695], [-11.53, 4.093, 7.685], [-0.013, 4.06, 7.72], [-9.614, 2.716, 7.698], [-7.696, 4.073, 7.725], [-5.783, 2.693, 7.73], [-1.924, 2.69, 7.747], [-15.379, 0.07, 9.537], [-13.457, 1.398, 9.544], [-17.332, 1.344, 9.573], [-3.858, 5.44, 9.594], [-11.55, 0.032, 9.594], [-9.624, 1.365, 9.623], [-5.82, 1.328, 9.673], [-19.216, 5.382, 9.679], [-1.898, 1.303, 9.683], [-7.734, 5.392, 9.689], [-3.763, 3.962, 11.398], [-15.378, 4.158, 11.416], [-17.257, 2.681, 11.475], [-13.458, 2.736, 11.467], [-11.574, 4.146, 11.514], [-5.792, 2.713, 11.598], [-9.723, 2.666, 11.578], [-1.835, 2.607, 11.643], [-7.795, 4.058, 11.666], [-19.178, 4.095, 11.694], [-13.497, 4.561, 13.257], [-13.888, 1.414, 13.355], [-4.264, 4.859, 13.408], [-5.816, 1.233, 13.433], [-16.212, 1.971, 13.46], [-7.894, 0.172, 13.486], [-0.132, 2.345, 13.499], [-15.891, 4.864, 13.6], [-9.886, 1.544, 13.645], [-11.164, 4.944, 13.744], [-2.405, 2.198, 14.002], [-19.014, 4.725, 14.025], [-17.38, 0.665, 14.966], [-3.973, 0.878, 15.118], [-17.008, 3.41, 15.147], [-10.433, 3.267, 15.21], [-3.928, 3.524, 15.235], [-12.702, 2.012, 15.706], [-1.78, 4.921, 15.828], [-8.196, 4.556, 15.884], [-14.518, 4.465, 15.902], [-6.241, 2.195, 15.975], [-19.216, 2.188, 16.168], [-15.869, 1.938, 17.116], [-5.099, 4.829, 17.237], [-11.517, 4.67, 17.177], [-9.379, 1.94, 17.184], [-17.954, 4.784, 17.311], [-3.027, 2.126, 17.38], [-13.692, 0.639, 17.832], [-7.258, 0.656, 17.99], [-0.902, 0.682, 18.177], [-0.852, 3.409, 18.504], [-13.691, 3.356, 18.429], [-7.26, 3.375, 18.525], [-9.439, 4.723, 19.305], [-3.041, 4.77, 19.378], [-15.802, 4.745, 19.282], [-11.544, 1.95, 19.22], [-5.135, 2.036, 19.396], [-17.889, 2.05, 19.359], [-12.611, 4.684, 20.491], [-6.224, 4.772, 20.549], [-19.043, 4.781, 20.56], [-14.702, 2.006, 20.487], [-8.347, 2.023, 20.559], [-1.905, 2.03, 20.592], [-10.52, 0.664, 21.374], [-4.086, 0.678, 21.482], [-16.823, 0.646, 21.407], [-10.428, 3.376, 21.835], [-4.043, 3.387, 21.798], [-16.955, 3.377, 21.74], [-6.233, 2.064, 22.697], [-19.046, 1.96, 22.646], [-12.626, 2.036, 22.619], [-8.325, 4.822, 22.64], [-1.919, 4.767, 22.676], [-14.723, 4.674, 22.613], [-9.373, 2.134, 23.967], [-2.985, 2.067, 23.926], [-15.874, 1.962, 23.761], [-11.492, 4.806, 23.82], [-5.108, 4.771, 23.858], [-18.005, 4.637, 23.901]]}}], "notes_on_the_results": {"notes": ["in 1 of its 3 cells the two crystals have mixed, so the interface isn't abrupt: the barrier there is that of the mixed layer found, and not of the contact's own crystal and face, and the interface energy includes the heat of that reaction, as far as this thin cell and short search let it go", "the search could add or remove atoms at the chemical potentials given, as if from a reservoir, and the interface energy includes what that gained; had the two crystals been their only source, with pure elements left over, the same cells would give 1.05 J/m², or less if those elements reacted in turn"]}, "run_times": ["structure search with the learned potential PET-MAD, 4 runs (170 to 223 atoms): 667 to 1,199 s each on 16 vCPUs (AMD EPYC).", "r²SCAN relaxation in our DFT code, 2 runs (221 to 223 atoms): 197 to 371 s each on 60 vCPUs (AMD EPYC).", "r²SCAN single point in our DFT code (223 atoms): 756 s on 60 vCPUs (Intel Xeon).", "r²SCAN relaxation in our DFT code (170 atoms): 385 s on 16 vCPUs (AMD EPYC).", "r²SCAN single point in our DFT code (170 atoms): 176 s on 16 vCPUs (AMD EPYC).", "r²SCAN single point in our DFT code (221 atoms): 189 s on 60 vCPUs (AMD EPYC)."]}